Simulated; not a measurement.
{"formula": "NbRuPt", "space_group": "Cmcm", "property": "Bader charges", "method": {"name": "r²SCAN, with Bader's analysis of the density", "program": "our DFT code", "known_error": "In our tests on over 100 crystals, our DFT code's and VASP's mean charges of an element differed by 0.01 e in the median, and by about 0.3 e at most, in perchlorates, where our DFT code's match a calculation with all the electrons."}, "notes": ["A Bader charge is not an oxidation state: in a salt it's usually smaller, and in an alloy it also counts how the atoms share the space.", "Our own script averages the atoms' charges, and gives any maximum of the density on a bond between two like atoms of a non-metal or metalloid to those atoms.", "Electrons between the atoms, as in an electride, count as an atom's unless the density has a maximum there.", "The values leave out spin–orbit coupling."], "caution": "The crystal's structure or ground state is in some doubt; see the notes after the results.", "structure": {"cell": {"a": 3.968, "b": 11.728, "c": 3.998}, "sites": [["Nb", "4c", 0, 0.1013, 0.25], ["Ru", "4c", 0, 0.7511, 0.25], ["Pt", "4c", 0, 0.4188, 0.25]], "relaxed_in": "r²SCAN", "starting_structure": "a calculated one from the Alexandria database"}, "values": {"mean_charges_e": {"Nb": 1.36, "Ru": -0.37, "Pt": -0.99}, "mean_basin_volumes_Å3": {"Nb": 12.6, "Ru": 15.2, "Pt": 18.7}}, "ground_state": {"method": "r²SCAN", "program": "our DFT code", "energy_above_hull_meV_per_atom": 108, "magnetic_order": "none"}, "notes_on_the_results": {"notes": ["The remaining notes are on the crystal's structure and ground state.", "The crystal lies 108 meV per atom above another structure of this formula, one from our own calculations in space group Cmmm."]}, "run_times": {"this_property": ["Our DFT code, r²SCAN single point with Bader charges (6 atoms, 900 k-points): 30 s on 4 vCPUs (Intel Xeon)."]}}